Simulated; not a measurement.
{"film": "amorphous InGaZnO₄", "defect": "one added H", "method": "Plane-wave PAW DFT in VASP 6.6.1, with the potentials In_d, Ga_d_GW, Zn, O and H, at 450 eV, in a periodic amorphous cell of about 72 metal atoms, made self-consistent at the one k-point (¼, ¼, ¼). Each run begins with a rough one in PBEsol, which in a charged cell gives a BRMIX warning, as it starts from neutral atoms. Every run is a single point at a structure that r²SCAN relaxed in our DFT code, in a cell that a learned potential had quenched. A defect's structure is a minimum from a search about one site. It needn't be the lowest there, nor its charge the stable one. The cell has one defect for about 100 O, and a uniform background cancels any charge. Its O are matched to the perfect film's by the least movement, which also names any vacant site, and a distance from the defect is from the nearest of that site and its H. r²SCAN and LAK are meta-GGAs, and HSE06 is a screened hybrid. A shift is a core electron's binding energy, as XPS sees it, less its element's mean in the perfect cell. An initial-state shift has no hole, and is that of the depth of r²SCAN's 1s level, for the metals too. A shift with the hole comes from the cost in total energy of taking an electron from one atom's O 1s, In 3d, Ga 2p or Zn 2p shell and out of the cell, while the valence electrons relax, without spin, and the atoms and the other core electrons are held. That cost less the 1s level's depth is set against its mean over eight O, or two atoms of that metal, drawn at random from the perfect cell, and the difference is added to the initial-state shift. A defect's cell is aligned with the perfect one on the levels of the half of the atoms that lie furthest from the defect. The atoms described are any hydroxyl's O, the nearest metal to any H on metal and, where electrons are trapped, the nearby metal or pair of metals whose spheres gain most s electrons in r²SCAN. Beside an H, those must also match the metals that hold the electrons in our DFT code. If that leaves no O or no metal, the most changed one is added, which is that within 4 Å whose 1s level the defect moves most, up or down. In, Ga and Zn count as bonded to O within 2.65, 2.35 and 2.5 Å, and to H within 2.45, 2.2 and 2.25, and H to O within 1.3.", "film's_making": "The film is modelled by 8 cubic, periodic and stoichiometric cells of 168 atoms, with no surface and no hydrogen of their own. A learned potential cooled each from a melt, at 10 K/ps from 1,900 to 700 K, at no pressure. r²SCAN relaxed the cells to zero pressure, though a cube keeps a shear stress of about 1 GPa, and aged them: it put a vacancy (neutral, and +2) or a proton at each O, or a hydride beside each metal atom, relaxed, undid that and relaxed again, and kept any form that was over 0.04 eV lower with no O–O or metal–metal bond. A wider search can still find lower ones. A sputtered or ALD film isn't made so, and its structure may differ.", "known_errors": "An initial-state shift can have the wrong sign beside a defect: in our first 450 or so defects, r²SCAN's hole added 0.4 to 1.0 eV at a hydroxyl, and took 0.3 to 1.0 eV from a metal with trapped electrons, 0.2 ± 0.1 from a hydride's metal and 0.1 ± 0.2 from an O beside a vacancy. Beside a charged defect that was alone, with no free carriers, the shifts would be roughly 0.2 eV higher for each positive charge and lower for each negative one, which can be 100% of them, and that isn't added. The few drawn atoms leave the zero of the shifts with a hole unsure by about 0.04 eV, or 8% of a shift of 0.5 eV. In five defects' cells, a cutoff of 600 eV or four k-points moved r²SCAN's shifts by at most 0.01 eV, or 2% of their mean size. Between gases, such shifts were within about 5% of those of PySCF with all electrons, though each metal had only two or three gases. No larger cell was tried, and no second code has repeated a film.", "lab_check": "Against hydroxyls' measured O 1s shifts in eight crystalline hydroxides and oxyhydroxides, r²SCAN's were 14% (0.16 eV) off on average, mostly too small, which passes our bar of 25%. LAK's and HSE06's were 12% off. In amorphous InGaZnO₄, ZnGa₂O₄ and ZnAl₂O₄, seven separations of O 1s from a metal's line, less the same in that metal's own oxide, were 92% (0.23 eV) off in r²SCAN, which misses that bar, though the sources themselves scatter by 0.1 to 0.3 eV. The shifts of metal–metal bonds in GaSe and InSe had the right sign and were 33% too small, but are too few for a test. No shift at a vacancy or a hydride was checked.", "series": "XPS shifts: added H atoms in amorphous InGaZnO₄", "cell": {"name": "cell 2, site 164", "atoms_with_no_defect": "In24 Ga24 Zn24 O96", "side_Å": 12.93, "film's_density_g/cm³": 5.84}, "charge": "+1", "hydrogen_is": "a hydroxyl", "atoms_within_4_Å_of_the_defect_or_described_below,_by_their_numbers_in_this_cell,_xyz_in_Å": "H 168: 0.00 0.00 0.00; O 107: 0.05 -0.39 -0.89; O 164: 0.70 0.66 2.01; O 154: -1.58 1.67 0.21; Zn 53: 1.14 -2.04 -0.61; O 149: -1.16 -1.40 1.66; Ga 29: -0.13 2.14 1.31; In 4: 1.13 0.58 -2.50; In 20: -2.23 0.82 -1.70; Zn 66: 2.48 -0.05 1.56; In 12: -2.69 0.11 1.44; O 159: 2.55 -1.84 0.69; O 87: 1.07 3.03 0.24; O 75: -0.64 1.66 -2.91; O 93: 1.79 -1.56 -2.49; O 130: -3.49 -0.31 -0.45; In 11: -0.28 -0.66 3.49; Ga 28: -1.26 -3.16 1.19; O 115: 0.02 -3.65 -0.28; O 109: 3.55 1.53 0.76", "about_this_form": ["The film doesn't go back once this defect is undone, so its changes include a lasting rearrangement."], "atoms": [{"line": "O 1s of atom 107", "is": "a hydroxyl's O", "neighbours_(and_how_many_O_each_metal_has)": "Zn at 2.00 Å (4 O), In at 2.17 Å (5 O); H at 0.970 Å", "from_the_defect_Å": 0.97, "in_the_perfect_film": "Ga at 1.84 Å (4 O), Zn at 1.95 Å (4 O), In at 2.07 Å (5 O)", "moved_from_there_Å": 0.75, "initial-state_shift_in_r²SCAN_eV": 0.59, "of_which_the_change_from_the_perfect_film_eV": 1.01, "shift_with_the_hole_eV": {"r²SCAN": 1.32, "LAK": 1.48, "HSE06": 1.32}}, {"line": "In 3d of atom 4", "is": "the most changed metal within 4 Å", "neighbours": "O at 2.00, 2.11, 2.17, 2.24 and 2.25 Å; nearest metal Ga at 3.09 Å", "from_the_defect_Å": 2.81, "in_the_perfect_film": "O at 2.01, 2.07, 2.14, 2.24 and 2.28 Å; nearest metal Ga at 3.07 Å", "moved_from_there_Å": 0.1, "initial-state_shift_in_r²SCAN_eV": 0.18, "of_which_the_change_from_the_perfect_film_eV": 0.36, "shift_with_the_hole_eV": {"r²SCAN": 0.22, "LAK": 0.22, "HSE06": 0.23}}], "other_atoms_within_4_Å": {"columns": "the atom (and its neighbours), its distance from the defect in Å, its initial-state shift in r²SCAN, and the change in that from the perfect film, in eV", "rows": ["O 164 (InGaZn) 2.23 -0.19 0.26", "O 154 (In2GaZn) 2.31 0.22 0.03", "Zn 53 (4 O) 2.42 0.20 0.12", "O 149 (In2Ga) 2.46 -0.27 -0.12", "Ga 29 (4 O) 2.51 -0.20 0.24", "In 20 (5 O) 2.92 -0.19 0.14", "Zn 66 (4 O) 2.93 -0.03 0.07", "In 12 (6 O) 3.05 -0.32 -0.06", "O 159 (GaZn2) 3.22 -0.19 0.02", "O 87 (InGaZn) 3.22 0.03 0.15", "O 75 (In2GaZn) 3.41 -0.17 0.11", "O 93 (In2GaZn) 3.44 0.43 0.12", "O 130 (In2Zn, was In3Zn) 3.54 -0.37 0.03", "In 11 (6 O) 3.57 -0.20 0.15", "Ga 28 (4 O) 3.60 0.14 0.05", "O 115 (InGaZn2) 3.66 0.75 0.11", "O 109 (Zn4) 3.94 -0.12 0.08"]}, "initial-state_shifts_in_r²SCAN_of_the_cell's_95_O_other_than_a_hydroxyl's": {"mean_change_from_the_perfect_film_of_the_10_within_4_Å_eV": 0.08, "greatest_eV": {"here": 0.86, "at_the_same_sites_in_the_perfect_film": 0.64}, "number_over_+0.8_eV": {"here": 1, "at_the_same_sites_in_the_perfect_film": 0}}, "rough_addition_to_the_shifts_beside_the_defect_if_it_were_alone,_with_no_background_or_free_carriers,_as_a_point_charge_in_the_film's_calculated_static_permittivity_eV": 0.2, "mean_seconds_for_one_hole_on_16_vCPUs,_with_the_last_two_starting_from_r²SCAN's_orbitals": {"the start in PBEsol": 230, "r²SCAN": 339, "LAK": 412, "HSE06": 2518}, "run_times": ["r²SCAN ground state, with core levels and field gradients, in VASP, 2 runs (168 to 169 atoms): 558 to 1,333 s each on 16 vCPUs (AMD EPYC, Intel Xeon).", "single points with a core hole in r²SCAN, then LAK, then HSE06, in VASP, 2 runs (169 atoms): 3,497 to 3,507 s each on 16 vCPUs (Intel Xeon).", "LAK ground state, with core levels and field gradients, in VASP (169 atoms): 1,015 s on 16 vCPUs (Intel Xeon).", "HSE06 ground state, with core levels and field gradients, in VASP (169 atoms): 3,236 s on 16 vCPUs (Intel Xeon)."]}